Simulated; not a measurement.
{"formula": "CuAl", "space_group": "C2/m", "property": "dilute substitutional solute", "of": {"solute": "Si"}, "method": {"name": "r²SCAN supercell, relaxed in a fixed cell and corrected for its strain", "program": "dft", "known_error": "In pure non-magnetic metals, plain r²SCAN missed 22 measured heats of solution by 0.13 eV on average and up to 0.5, 32 changes of volume by 0.6 Å³ and up to 3.8, with transition metals' the worst, and 18 bindings with a vacancy by 0.07 eV and up to 0.2, and all three heats at saturation were 0.3 to 0.7 eV too high; no compound was checked."}, "notes": ["One atom of Si took the place of one of Al or Cu in a supercell of 80 atoms that repeats every 10.6 Å, and the atoms were relaxed in the fixed cell. Each of six unlike sites was calculated.", "An element's sites are numbered in the order in which the structure lists them."], "structure": {"cell": {"a": 11.989, "b": 4.064, "c": 6.859, "beta": 124.98}, "sites": [["Cu", "2a", 0, 0, 0], ["Cu", "4i", 0.1088, 0, 0.4455], ["Cu", "4i", 0.2579, 0, 0.2753], ["Al", "2d", 0, 0.5, 0.5], ["Al", "4i", 0.1557, 0, 0.8499], ["Al", "4i", 0.3773, 0, 0.7591]], "relaxed_in": "r²SCAN", "starting_structure": "a measured one from the Crystallography Open Database"}, "values": {"replaces": "Al", "site": ["Al", "2d", 0, 0.5, 0.5], "heat_of_solution_from_its_element_eV": 0.45, "chemical_potential_of_the_replaced_atom_for_that_heat_from_its_element_eV": -0.26, "heat_of_solution_at_saturation_eV": 0.45, "change_of_volume_Å3_per_solute_atom": -2.3}, "ground_state": {"method": "r²SCAN", "program": "dft", "energy_above_hull_meV_per_atom": 0, "magnetic_order": "none"}, "notes_on_the_results": {"notes": ["Its heat of solution on Al1 is 0.45 eV, counted from Si (space group Fd-3m). That is for the growth of the host that favours the solute most, with a chemical potential, counted from the element at 0 K, of −0.26 eV for Al, in equilibrium with solid Cu₉Al₄ from the Materials Project. The heat would be 0.56 eV on Al2, 0.56 eV on Al3, 1.03 eV on Cu1, 1.27 eV on Cu3 and 1.29 eV on Cu2, in the growth that favours each. So those differences needn't be site preferences. The Si prefers the site of Al1 to that of Cu1 by 0.68 eV where the host is grown poorest in Al, and the site of Al1 to that of Cu1 by 0.47 eV where it is poorest in Cu. None of the compounds of Si that were calculated would form first in that growth, so the heat at saturation is the same. The higher the heat at saturation, the less dissolves.", "With the Si on Al1, relaxing moves the nearest atoms: 6 Cu by 0.03 Å inwards on average. The Si stays on the site, and as nearest neighbours has 6 Cu at 2.34 to 2.53 Å. By the cell's stress and the host's bulk modulus, each atom of Si would shrink the crystal by 2.3 Å³, or 17% of a mean atom's volume. This state has no moments, and no run started with one on the solute.", "On Al2 the Si would change the volume by −1.7 Å³, and has 6 Cu at 2.38 to 2.61 Å and 4 Al at 2.86 Å. On Al3 it would change the volume by −1.9 Å³, and has 8 Cu at 2.47 to 2.71 Å and 2 Al at 2.83 to 2.97 Å. On Cu1 it would change the volume by +3.6 Å³, and has 4 Cu at 2.48 Å and 6 Al at 2.58 to 2.73 Å. On Cu3 it would change the volume by +3.8 Å³, and has 4 Cu at 2.42 to 2.60 Å and 7 Al at 2.48 to 2.92 Å.", "No site between the atoms was calculated. Each cell was relaxed again after the Si had been pushed 0.3 Å off its place, so that no symmetry could hold it. That gained no more than 0.02 eV. A lower form may still have been missed. Zero-point motion and the entropy of vibrations are left out."]}, "run_times": {"this_property": ["Choice of a supercell: 3 s on 16 vCPUs (AMD EPYC).", "r²SCAN single point (10 atoms, 1,176 k-points): 2.4 min on 4 vCPUs (Intel Xeon 6975P-C).", "r²SCAN single point, 14 runs: from 34 s (10 atoms, 1,176 k-points) to 5.0 min (80 atoms, 147 k-points) on 16 vCPUs (AMD EPYC), summing to 34 min.", "r²SCAN relaxation in a fixed cell, 18 runs (80 atoms, 16 k-points): from 42 s (4 steps) to 1.9 min (5 steps) on 16 vCPUs (AMD EPYC), summing to 23 min.", "Together these used 15 vCPU-hours.", "Its runs, timed or not, include those on the perfect crystal, but not any shared ones behind its elements' energies and its competing phases."]}}